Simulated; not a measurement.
{"formula": "PuPdP", "space_group": "P6_3/mmc", "property": "magnetic ground state among collinear orders", "method": {"name": "r²SCAN", "program": "dft", "known_error": "On compounds of Ce, Yb and the actinides in our tests, it told rightly whether a magnet has a net moment or is an antiferromagnet in 29 of 41, and gave moments to 30 of 43 that have no magnetic order."}, "notes": ["The moments are spins alone, and a site's is that within a sphere whose radius is about 0.4 of its atom's shortest bond.", "The values with spin–orbit coupling rest on a further run, with no atom moved and the spins started along c. All the others leave it out. A small change in an actinide's spin doesn't show that the coupling matters little.", "A partly filled 5f shell has several states in r²SCAN, and a calculation can end in one that is up to 0.1 eV per atom above the lowest, with another gap and another ranking of the magnetic orders. In our tests, r²SCAN's volumes for metals with moments on plutonium ran from 6% too small to 10% too large.", "The moments on plutonium are the spins alone, without the orbital moment, which opposes the spin and is usually as large or larger. The real moments on plutonium, and their order, may be quite different, and in many such metals they vanish. With five 5f electrons plutonium's real moment is about 1 μB at most, and with six it is zero, so a larger spin here doesn't mean a larger real moment."], "caution": "Some of these results are doubtful; see the notes after them.", "structure": {"cell": {"a": 4.205, "c": 7.695}, "sites": [["Pu", "2a", 0, 0, 0], ["Pd", "2c", "1/3", "2/3", 0.25], ["P", "2d", "1/3", "2/3", 0.75]], "relaxed_in": "r²SCAN", "starting_structure": "a calculated one from the Alexandria database"}, "values": {"magnetic_order": "antiferromagnetic", "kind_of_order_is_decided_in_this_method": true, "net_moment_μB_per_formula_unit": 0.0, "site_moments_μB": {"Pu": [4.92, -4.92]}, "with_spin_orbit": {"sizes_of_spin_moments_μB": {"Pu": 4.73}}, "without_it_on_the_same_k_points": {"sizes_of_spin_moments_μB": {"Pu": 4.92}}}, "ground_state": {"method": "r²SCAN", "program": "dft", "energy_above_hull_meV_per_atom": 0}, "notes_on_the_results": {"notes": ["By their coarse meshes of k-points, the list's energies can be several meV off.", "Spins are parallel out to 3.85 Å, and opposed in 2/3 of the Pu–Pu pairs at 4.21 Å and in 2/3 at 5.70 Å. The spins form (110) layers 2.1 Å apart, two up and two down.", "This is the lowest state found from seven collinear starts. The list's distances and energies, per Pu, are from rougher runs with fewer k-points, on the structure relaxed from parallel spins. With the two compared states relaxed and with the full k-points, this state lies 11.2 meV per Pu below parallel spins. The list leaves out further states, from +7.0 up.", "In r²SCAN, a gap as narrow as this crystal's is often half the real one, or less."]}}